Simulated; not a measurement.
{"formula": "Hf2RhIn", "space_group": "P4/mmm", "property": "relaxed structure and formation energy", "method": {"name": "r²SCAN", "program": "dft", "known_error": "On alloys and other crystals with few anions or none in our tests, it missed measured formation enthalpies by 0.05 eV per atom and volumes by 1.5% on average. Its competing phases and elements may have used any of our builds. Put on one zero, their energies agreed within 0.13 meV per atom in nine of ten, but about one magnetic run in fifty ended in another state."}, "notes": ["A learned potential took the relaxation's first steps, and DFT finished it. No distortion of lower symmetry was looked for, except any that an order of spins or orbitals brings, so the crystal may be unstable against one.", "The values with spin–orbit coupling rest on a further run, with no atom moved and the spins started along c. All the others leave it out.", "The hull is built from a list of measured and predicted phases of these elements, in the same method. Most of those were relaxed by a learned potential and then loosely by DFT, which in a few left the potential's cell as it was.", "In our tests the cohesive energies of 22 transition metals missed by 0.4 eV per atom on average, and a compound carries its elements' errors in proportion.", "The states at the Fermi level are averaged over about 0.1 eV.", "The formation energy is relative to hcp Hf, fcc Rh and tetragonal In.", "Our list of phases has no other structure of this formula, so none was compared."], "caution": "Some of these results are doubtful; see the notes after them.", "values": {"formation_energy_eV_per_atom": -0.518, "energy_above_hull_meV_per_atom": 104, "cohesive_energy_eV_per_atom": 5.66, "band_gap_eV": 0.0, "states_at_fermi_level_per_eV_per_atom": 0.67, "unenhanced_sommerfeld_coefficient_mJ_per_K2_per_mol_of_atoms": 1.58, "density_g_per_cm3": 12.35, "volume_Å3_per_atom": 19.32, "magnetic_order": "antiferromagnetic", "kind_of_order_is_decided_in_this_method": true, "net_moment_μB_per_formula_unit": 0.0, "formation_energy_with_spin_orbit_eV_per_atom": -0.522, "band_gap_with_spin_orbit_eV": 0.0, "states_at_fermi_level_with_spin_orbit_per_eV_per_atom": 0.69, "dimensions_of_bonding": 3, "is_polar": false, "nearest_neighbours_Å": {"Hf–Rh": 2.81, "In–In": 3.06}, "neighbours": {"Hf": "4 Rh at 2.81 Å, 5 Hf (4 at 3.06 and 1 at 3.61 Å) and 4 In at 3.18 Å", "Rh": "8 Hf at 2.81 Å and 4 Rh at 3.06 Å [cuboctahedron]", "In": "4 In at 3.06 Å and 8 Hf at 3.18 Å [cuboctahedron]"}, "lowest_mixture_of_other_formulas": [{"formula": "Hf5Rh2In4", "space_group": "Pbam", "share_of_atoms": 0.611, "formation_energy_eV_per_atom": -0.555, "structure_is_from": "the Materials Project"}, {"formula": "HfRh", "space_group": "Cmcm", "share_of_atoms": 0.222, "formation_energy_eV_per_atom": -0.946, "structure_is_by_analogy": true}, {"formula": "Hf4RhIn", "space_group": "P4/mmm", "share_of_atoms": 0.167, "formation_energy_eV_per_atom": -0.44, "structure_is_by_analogy": true}], "energy_above_that_mixture_meV_per_atom": 104}, "structure": {"cell": {"a": 3.057, "c": 8.271}, "sites": [["Hf", "2g", 0, 0, 0.2179], ["Rh", "1c", 0.5, 0.5, 0], ["In", "1d", 0.5, 0.5, 0.5]], "relaxed_in": "r²SCAN", "before_relaxation": {"source": "a calculated one from the Alexandria database", "space_group": "P4/mmm", "cell": {"a": 3.085, "c": 8.214}, "sites": [["Hf", "2g", 0, 0, 0.2192], ["Rh", "1c", 0.5, 0.5, 0], ["In", "1d", 0.5, 0.5, 0.5]]}}, "notes_on_the_results": {"notes": ["DFT often gives a metal weak moments that the real one lacks, so this one's may not be real."]}, "run_times": {"relaxation_and_ground_state": ["The learned potential PET-MAD, first guess at the structure, which DFT may not use (4 atoms): 17 s on 4 vCPUs (Intel Xeon).", "r²SCAN single point, 9 runs: from 4 s (4 atoms, 384 k-points, light settings) to 21 s (8 atoms, 256 k-points, spin-polarised, light settings) on 4 vCPUs, summing to 88 s.", "r²SCAN single point (8 atoms, 1,350 k-points, spin-polarised): 26 s on 16 vCPUs (Intel Xeon).", "r²SCAN relaxation (4 atoms, 486 k-points, 4 steps): 8 s on 4 vCPUs (AMD EPYC).", "r²SCAN relaxation, 3 runs: from 7 s (4 atoms, 2,700 k-points, 4 steps) to 19 s (8 atoms, 1,350 k-points, spin-polarised, 4 steps) on 16 vCPUs, summing to 39 s.", "r²SCAN single point with band energies (8 atoms, 1,350 k-points, bands at 162 k-points, spin-polarised): 25 s on 16 vCPUs (Intel Xeon).", "r²SCAN single point with density of states (8 atoms, 162 k-points, 1,296-point k-mesh for the density of states, spin-polarised): 10 s on 16 vCPUs (AMD EPYC).", "r²SCAN+SOC single point with density of states (8 atoms, 162 k-points, 1,296-point k-mesh for the density of states): 1.7 min on 16 vCPUs (Intel Xeon).", "Together these used 61 vCPU-minutes."]}}